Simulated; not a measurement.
{"formula": "Ir2ZnAl8", "space_group": "C2/m", "property": "plasma frequency and Fermi velocity", "method": {"name": "r²SCAN", "program": "The DFT code and BoltzTraP2 26.3.1", "known_error": "In our tests on 28 metals, its plasma frequencies missed the measured ones by 13% in the median and were mostly too high, most of all in the magnets Fe and FeSn, at 1.7 and 2.6 times the measured."}, "notes": ["BoltzTraP2 interpolated the bands from 1078 irreducible k-points. The sums over the Fermi surface are at 300 K, without spin–orbit coupling. The plasma frequency is Drude's, unscreened. All electrons are taken to have one mean free path λ, which isn't calculated. Correlations that make electrons heavier are left out."], "values": {"plasma_frequency_eV": 4.09, "rms_fermi_velocity_1e5_m_per_s": 6.67, "resistivity_times_mean_free_path_1e-16_ohm_m2": 21.6, "lowest_plasma_frequency_eV": 3.61, "highest_plasma_frequency_eV": 4.76, "resistivity_times_mean_free_path_along_best_axis_1e-16_ohm_m2": 16.1, "resistivity_times_mean_free_path_along_worst_axis_1e-16_ohm_m2": 28.3}, "structure": {"cell": {"a": 6.91, "b": 13.967, "c": 4.716, "beta": 132.16}, "sites": [["Ir", "4g", 0, 0.3408, 0], ["Zn", "2a", 0, 0, 0], ["Al", "4h", 0, 0.1021, 0.5], ["Al", "4i", 0.438, 0, 0.6899], ["Al", "8j", 0.2463, 0.3175, 0.7513]], "relaxed_in": "r²SCAN", "starting_structure": "a calculated one from the Alexandria database"}, "ground_state": {"method": "r²SCAN", "program": "dft", "energy_above_hull_meV_per_atom": 41, "magnetic_order": "none"}, "notes_on_the_results": {"notes": ["The plasma frequency is 4.76 eV along b, 3.82 at 20° from the normal to the bc plane and 3.61 at 20° from c, with a root mean square of 4.09. On their own k-mesh, these sums have 0.22 states per eV and atom at the Fermi level.", "The resistivity times λ is 16.1 × 10⁻¹⁶ Ω m² along b, 24.1 at 21° from a and 28.3 at 21° from the normal to the ab plane, with a harmonic mean of 21.6."]}, "run_times": {"this_property": ["r²SCAN single point with band energies, 5 runs (11 atoms, 288 k-points): from 10 s (bands at 154 k-points) to 17 s (bands at 1,078 k-points) on 16 vCPUs (AMD EPYC), summing to 63 s.", "BoltzTraP2, band interpolation and Boltzmann transport, 3 runs (11 atoms, 5 bands): from 10 s (1,078 irreducible k-points) to 14 s (389 irreducible k-points) on 4 vCPUs (Intel Xeon), summing to 38 s.", "Together these used 19 vCPU-minutes."]}}